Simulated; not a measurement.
{"formula": "Li5Mn6O12", "space_group": "P1", "property": "band gap", "method": {"name": "HSE06, without phonons or spin–orbit coupling", "program": "dft", "known_error": "In our tests on 44 magnetic insulators of 3d metals, HSE06 missed the measured gap, mostly an edge of absorption, by 0.7 eV on average, and was usually too wide."}, "notes": ["Excitations within a partly filled d shell can absorb light far below this gap.", "The remaining notes are on the crystal's structure and ground state.", "r²SCAN+U can choose the wrong magnetic order, or give one to a crystal that really has none."], "values": {"band_gap_eV": 2.7, "gap_type": null, "least_direct_gap_eV": null, "sizes_of_the_largest_moments_within_atomic_spheres_μB": {"Mn": 3.3}}, "structure": {"cell": {"a": 6.075, "b": 6.444, "c": 6.423, "alpha": 98, "beta": 104.01, "gamma": 111.34}, "sites": [["Li", "1a", 0, 0, 0], ["Li", "1a", 0.0126, 0.3473, 0.3407], ["Li", "1a", 0.5014, 0.3488, 0.3429], ["Li", "1a", 0.5192, 0.9973, 0.9895], ["Li", "1a", 0.9621, 0.656, 0.6681], ["Mn", "1a", 0.2581, 0.5118, 0.9997], ["Mn", "1a", 0.2659, 0.1837, 0.6692], ["Mn", "1a", 0.2706, 0.8467, 0.3364], ["Mn", "1a", 0.7628, 0.8399, 0.3438], ["Mn", "1a", 0.7617, 0.1724, 0.6725], ["Mn", "1a", 0.7578, 0.509, 0.0073], ["O", "1a", 0.0901, 0.3872, 0.6801], ["O", "1a", 0.1514, 0.7582, 0.0163], ["O", "1a", 0.1597, 0.093, 0.3532], ["O", "1a", 0.3671, 0.5959, 0.3121], ["O", "1a", 0.3742, 0.2701, 0.9855], ["O", "1a", 0.4267, 0.9714, 0.6579], ["O", "1a", 0.6564, 0.7569, 0.0299], ["O", "1a", 0.6576, 0.4144, 0.687], ["O", "1a", 0.6579, 0.0906, 0.3586], ["O", "1a", 0.8645, 0.2582, 0.9873], ["O", "1a", 0.8775, 0.5979, 0.3284], ["O", "1a", 0.8905, 0.9415, 0.6606]], "relaxed_in": "r²SCAN+U (U = 1.7 eV on Mn)", "starting_structure": "a calculated one from the Materials Project"}, "ground_state": {"method": "r²SCAN+U", "program": "dft", "energy_above_hull_meV_per_atom": 38, "band_gap_eV": 1.46, "magnetic_order": "antiferromagnetic"}, "notes_on_the_results": {"notes": ["Whether the gap is direct is left open, since the calculated cell, of 46 atoms, is nearly 12 copies of a smaller one, whose bands it folds together."]}, "run_times": {"this_property": ["HSE06 single point with band energies (46 atoms, 24 k-points, bands at 4 k-points, spin-polarised): 2.8 min on 32 vCPUs (Intel Xeon)."]}}